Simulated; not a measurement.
{"formula": "NaAg2AsCl6", "space_group": "R3", "property": "spin–orbit splittings at the band edges", "method": {"name": "r²SCAN with spin–orbit coupling", "program": "dft", "known_error": "In our tests on 11 semiconductors with no atom heavier than tellurium, r²SCAN's split-off energies were typically 5% under the measured ones (in Carrier and Wei, arXiv:cond-mat/0403409), while its gaps are usually too narrow, and its spin splittings have had only one test against measurement (Sakano et al., arXiv:1205.3005)."}, "notes": ["The bands, and so the gap, were made self-consistent with spin–orbit coupling, with no atom moved.", "Coordinates of k are in the reciprocal axes of the conventional cell.", "The remaining notes are on the crystal's structure and ground state.", "r²SCAN+rVV10 puts Cu's and Ag's filled d levels too high, so such a compound's gap is typically 1 to 2 eV too narrow, and can close."], "caution": "The crystal's structure or ground state is in some doubt; see the notes after the results.", "values": {"r²SCAN_gap_without_the_coupling_eV": 3.18, "r²SCAN_gap_with_the_coupling_eV": 3.06, "valence_top_at": "near k = (0, 0, 0.25)", "conduction_bottom_at": "near k = (0.06, 0, 0.06)", "valence_spin_splitting_meV": 40, "valence_spin_splitting_coefficient_α_eV_Å": 0.23, "conduction_spin_splitting_meV": 39, "conduction_spin_splitting_coefficient_α_eV_Å": 0.33}, "structure": {"cell": {"a": 6.798, "c": 17.625}, "sites": [["Na", "3a", 0, 0, 0], ["Ag", "3a", 0, 0, 0.2013], ["Ag", "3a", 0, 0, 0.7286], ["As", "3a", 0, 0, 0.512], ["Cl", "9b", 0.0032, 0.711, 0.5941], ["Cl", "9b", 0.0349, 0.3377, 0.0977]], "relaxed_in": "r²SCAN+rVV10", "starting_structure": "a calculated one from the Alexandria database"}, "ground_state": {"method": "r²SCAN+rVV10", "program": "dft", "energy_above_hull_meV_per_atom": 62, "magnetic_order": "none"}, "notes_on_the_results": {"notes": ["Without the coupling, neither edge is a threefold level that lies clear of the other bands, so no split-off energy is given.", "Spins at the valence edge: the band's two branches lie 40 meV apart. The edge lies 0.089 Å⁻¹ from Γ, where time reversal makes them meet, and 12 meV higher than the band there. Near Γ they part by 2αk, with a linear coefficient α of 0.23 eV Å along [0 0 1] and 0.05 across it. The spins keep mostly to one axis, along [0 0 1]. Their component along it makes up 100% of their squared length, with each direction of k weighted by its splitting squared. But the spin–orbit field that splits the branches keeps less to one axis than the spins do, since they follow it more fully along some axes than along others. The field's share, which is the largest α² over the sum of α² along α's three principal axes, is 91%, and counts as the overall share. Rashba's pattern makes up 0% of the spins' squared length, with the same weights.", "Spins at the conduction edge: the band's two branches lie 39 meV apart. The edge lies 0.063 Å⁻¹ from Γ, where time reversal makes them meet, and 9.2 meV lower than the band there. Near Γ they part by 2αk, with a linear coefficient α of 0.33 eV Å across [0 0 1] and next to nothing along it. The spins circle round the point at right angles to k, in Rashba's pattern. Their component along any one axis makes up at most 50% of their squared length, with each direction of k weighted by its splitting squared. Rashba's pattern makes up 85% of the spins' squared length, with the same weights.", "The remaining notes are on the crystal's structure and ground state.", "The crystal's relaxation moved far from the starting structure."]}, "run_times": {"this_property": ["r²SCAN single point, 2 runs (10 atoms): 13 s (50 k-points) and 19 s (196 k-points) on 4 vCPUs (Intel Xeon).", "r²SCAN single point with band energies, 2 runs (10 atoms, 50 k-points): 13 s (bands at 17 k-points) and 19 s (bands at 40 k-points) on 4 vCPUs (Intel Xeon).", "r²SCAN+SOC single point with band energies (10 atoms, 50 k-points, with a search for the band edges over many further k-points): 31 s on 16 vCPUs (Intel Xeon).", "Together these used 13 vCPU-minutes."]}}